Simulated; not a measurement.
{"formula": "Ca(BH4)2", "space_group": "Fddd", "property": "band gap under pressure", "method": {"name": "r²SCAN, from cells of slightly less and more volume with the shape and atoms relaxed, at 0 K", "program": "dft", "known_error": "In our tests of r²SCAN on nine mostly stiff crystals without moments, the gap's dE/d ln V was on average 1.0 eV from the measured one and its dE/dP 7 meV per GPa, though a soft crystal's error per GPa can be many times that."}, "notes": ["The remaining notes are on the crystal's structure and ground state.", "The gap in r²SCAN is typically 20 to 30% too narrow, by our tests."], "caution": "Some of these results are doubtful; see the notes after them.", "structure": {"origin_choice": 2, "cell": {"a": 7.356, "b": 8.741, "c": 12.969}, "sites": [["Ca", "8a", 0.125, 0.125, 0.125], ["B", "16g", 0.125, 0.125, 0.3487], ["H", "32h", 0.0118, 0.3779, 0.5449], ["H", "32h", 0.1109, 0.0125, 0.4031]], "relaxed_in": "r²SCAN", "starting_structure": "a calculated one from the Materials Project"}, "values": {"gap_slope_with_pressure_meV_per_GPa": -136, "gap_slope_with_log_volume_eV": 2.76, "least_direct_gap_slope_with_log_volume_eV": 2.76, "hydrostatic_bulk_modulus_GPa": 20.3}, "ground_state": {"method": "r²SCAN", "program": "dft", "energy_above_hull_meV_per_atom": 0, "band_gap_eV": 5.38, "magnetic_order": "none"}, "notes_on_the_results": {"notes": ["With 2% less and more volume (steps of 0.02 in ln V), and the shape and atoms relaxed, the pressure changes by +0.42 and −0.39 GPa, which is a bulk modulus of 20.3 GPa. Each 1% of volume changes a by 0.28%, b by 0.24% and c by 0.48%.", "The r²SCAN gap changes by −56 meV when squeezed and by +54 meV when stretched, so dE/d ln V is 2.76 eV and dE/dP is −136.1 meV per GPa.", "The gap stays direct, so the least direct gap has nearly the same slope.", "Its elastic constants didn't settle whether the structure is mechanically stable, and these results are for it with its symmetry kept."]}, "run_times": {"this_property": ["r²SCAN relaxation in a fixed cell, 8 runs (22 atoms, 189 k-points): from 6 s (2 steps) to 12 s (4 steps) on 16 vCPUs (AMD EPYC), summing to 76 s.", "r²SCAN single point with band energies, 3 runs (22 atoms, 45 k-points, bands at 33 k-points): 9 to 10 s each on 4 vCPUs (AMD EPYC), summing to 29 s.", "Together these used 22 vCPU-minutes."]}}